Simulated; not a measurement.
{"formula": "LiScO2", "space_group": "I4_1/amd", "property": "dielectric response", "method": {"name": "r²SCAN perturbation theory, at 0 K", "program": "dft", "known_error": "In our tests against measurements, in r²SCAN, electronic permittivities under 5, in transition metals' compounds, were typically 10% off (4 crystals), and static ones from 20 to 40 were 16% off (20, mostly measured at room temperature)."}, "notes": ["The indices and the reflectance, at normal incidence, hold well below the gap and above the vibrations, and the polarisability is by Clausius and Mossotti's relation. A single permittivity is a mean over directions, and the single index and the reflectance follow from the mean electronic permittivity. The principal indices are listed lowest first, and the birefringence is their spread.", "Tensors have x along a and y in the plane of a and b, and a Born tensor is that of the atom at its site's listed position, with a row for each direction of the field.", "The listed frequencies are harmonic, at Γ and transverse, with each degenerate set given once. Stability away from Γ wasn't calculated.", "The remaining notes are on the crystal's structure and ground state.", "The gap in r²SCAN is typically 20 to 30% too narrow, by our tests."], "caution": "The crystal's structure or ground state is in some doubt; see the notes after the results.", "values": {"static_permittivity": 23.0, "electronic_permittivity": 3.94, "ionic_permittivity": 19.1, "refractive_index": 1.98, "principal_refractive_indices": [1.977, 1.988, 1.988], "birefringence": 0.011, "reflectance_below_the_gap": 0.109, "electronic_polarisability_Å3_per_formula_unit": 4.79, "static_permittivity_tensor": [[16.9, 0, 0], [0, 16.9, 0], [0, 0, 35.1]], "electronic_permittivity_tensor": [[3.95, 0, 0], [0, 3.95, 0], [0, 0, 3.91]], "born_charges_e": [{"site": "Li", "mean": 1.06, "tensor": [[1.04, 0, 0], [0, 1.04, 0], [0, 0, 1.1]]}, {"site": "Sc", "mean": 3.83, "tensor": [[3.96, 0, 0], [0, 3.96, 0], [0, 0, 3.59]]}, {"site": "O", "mean": -2.44, "tensor": [[-3.41, 0, 0], [0, -1.59, 0], [0, 0, -2.34]]}], "infrared_active_frequencies_cm-1": [150, 310, 362, 382, 476], "permittivity_that_each_adds": [8.29, 6.29, 2.12, 0.26, 2.11], "other_optical_frequencies_cm-1": [162, 236, 284, 370, 393, 423, 439, 516, 524], "highest_polar_longitudinal_frequency_cm-1": 767}, "structure": {"origin_choice": 2, "cell": {"a": 4.18, "c": 9.277}, "sites": [["Li", "4a", 0, 0.75, 0.125], ["Sc", "4b", 0, 0.25, 0.375], ["O", "8e", 0, 0.25, 0.1461]], "relaxed_in": "r²SCAN", "starting_structure": "a calculated one from the Materials Project"}, "ground_state": {"method": "r²SCAN", "program": "dft", "energy_above_hull_meV_per_atom": 0, "magnetic_order": "none"}, "notes_on_the_results": {"notes": ["Of the 19.1 that the ions add to the mean permittivity, 8.29 comes from the vibration at 150 cm⁻¹ (kinetic energy 85% Li and 15% O), 6.29 from that at 310 cm⁻¹ (67% O, 19% Sc and 13% Li) and 2.12 from that at 362 cm⁻¹ (47% O and 46% Sc). The polar vibrations' mean frequency, weighted by what each adds and taken over inverse squares, is 203 cm⁻¹.", "The lowest optical vibration's kinetic energy is 85% Li and 15% O, and the highest one's 94% O.", "The structure's symmetry forbids piezoelectricity.", "The remaining notes are on the crystal's structure and ground state.", "Learned potentials relaxed some other structures of this formula and put them higher, and DFT didn't calculate them, so one may still be lower."]}, "run_times": {"this_property": ["r²SCAN DFPT Γ-point phonons, permittivity and Born charges with their ground state (8 atoms, 128 k-points, further k-points of its own for the field's response): 22 s on 4 vCPUs (AMD EPYC)."]}}